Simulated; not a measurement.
{"material": "amorphous Y₀.₆Zn₀.₄O₁.₃ on GaN", "family": "amorphous insulators on GaN and silicon carbide", "design": {"channel": "GaN", "host": "Y", "guest": "Zn", "share": 0.4, "nitrogen": 0}, "what": "one cell of amorphous Y₀.₆Zn₀.₄O₁.₃", "formula": "Y28Zn19O61", "method": "Quenched from the melt with the learned potential PET-MAD, which also gave the vibrations, and relaxed with its cell in r²SCAN (our DFT code). The gap with vibrations is from one snapshot, so its difference from the gap at rest is noisy. A gap is at Γ. It passes over one filled level for every 20 anions, and up to as many empty ones that are spread over fewer than ten atoms. The optical permittivity is from r²SCAN in VASP.", "check_against_measurements": {"summary": "Barriers for holes were compared with 18 photoemission values from three groups, mostly of simple oxides on GaN. A change of insulator within one group's values was 0.63 eV off, against 1.03 eV for predicting no change, but among the metal oxides alone it was hardly better than predicting no change. Barriers for electrons failed the same check (1.6 eV off, no better than no change), and oxynitrides, the interface's own dipole and the other properties are unchecked.", "properties": {"barrier for holes": {"bar": "missed, with an error in a change of 0.63 eV, where 0.5 was allowed and predicting no change gives 1.03", "least_change_taken_as_resolved": "0.65 eV"}}, "failed": {"barrier for electrons": "an error in a change of 1.63 eV, against a bar of 0.50 and 1.60 for predicting no change"}}, "known_limit": "Against 12 measured cases on GaN and SiC, ten of this method's conduction edges were within about 0.8 eV, as often high as low. MgO's was about 3 eV too low, and that of an oxide of Al and Ti 1.5 eV too high. So a change in the barrier for electrons between insulators was no better than predicting none.", "caveats": ["By our own rule, a cell is partly crystallised if its cations' strongest Bragg peak is over half a perfect crystal's. Glassy ones have 0.15 to 0.4 of it, and some lie between.", "The hybrid's gaps of these glasses can miss those of real films by about 2 eV either way. Silica's is 9.9 eV against a measured 8.9 (Afanas'ev and Stesmans, 2000), and MgO's barriers on GaN are 2.3 eV for holes and 0.1 for electrons, against a measured 1.2 and 2.8 (Supardan and colleagues, 2019)."], "quench_ps": 14.4, "partly_crystallised": false, "density_g_cm3": 5.306, "optical_permittivity_zz": 3.973, "gap_ev": {"r2scan": 3.086, "hse06": 4.169, "dielectric_dependent_pbe0": 4.915, "dielectric_dependent_pbe0_with_vibrations": 4.702}, "cations": {"Y": {"anions_around": 6.357, "median_bond_angstrom": 2.294}, "Zn": {"anions_around": 4.105, "median_bond_angstrom": 1.989}}, "largest_force_left_ev_angstrom": 0.036, "structure_from_learned_potential": {"lattice_angstrom": [[11.409, 0.0, 0.0], [0.0, 11.409, 0.0], [0.0, 0.0, 11.409]], "sites_fractional": [["O", 0.6544, 0.1282, 0.0033], ["O", 0.433, 0.6249, 0.7607], ["O", 0.4734, 0.4124, 0.4737], ["Zn", 0.1169, 0.9848, 0.5248], ["O", 0.1135, 0.3282, 0.4365], ["O", 0.8294, 0.9885, 0.6545], ["Zn", 0.9147, 0.8209, 0.9571], ["Zn", 0.8179, 0.5609, 0.9712], ["Y", 0.3002, 0.9844, 0.3491], ["O", 0.1592, 0.5098, 0.0384], ["Y", 0.4162, 0.788, 0.8627], ["O", 0.2671, 0.8635, 0.9582], ["O", 0.0428, 0.1781, 0.6633], ["Zn", 0.6916, 0.8754, 0.6243], ["Zn", 0.4093, 0.6849, 0.3259], ["O", 0.5676, 0.9013, 0.7361], ["Y", 0.4965, 0.1702, 0.1364], ["Zn", 0.0322, 0.1861, 0.4907], ["O", 0.8002, 0.933, 0.8993], ["O", 0.2454, 0.3885, 0.2403], ["Y", 0.954, 0.0352, 0.7964], ["Y", 0.9997, 0.9359, 0.2247], ["Y", 0.9132, 0.8468, 0.5311], ["Zn", 0.277, 0.5316, 0.7454], ["O", 0.9827, 0.5616, 0.2789], ["O", 0.8023, 0.7254, 0.6452], ["Y", 0.9054, 0.41, 0.3911], ["O", 0.377, 0.1611, 0.292], ["O", 0.633, 0.1838, 0.4893], ["O", 0.868, 0.2395, 0.4926], ["Y", 0.8189, 0.6825, 0.25], ["O", 0.4366, 0.1356, 0.6851], ["O", 0.2879, 0.5663, 0.5736], ["O", 0.7572, 0.317, 0.2851], ["Zn", 0.436, 0.9731, 0.6266], ["O", 0.9492, 0.6586, 0.917], ["Y", 0.2762, 0.4343, 0.4258], ["O", 0.8972, 0.4758, 0.5945], ["O", 0.7884, 0.384, 0.9781], ["Y", 0.6077, 0.4404, 0.3208], ["O", 0.0679, 0.9034, 0.6644], ["O", 0.3239, 0.3179, 0.016], ["O", 0.942, 0.7997, 0.3469], ["Zn", 0.7264, 0.2462, 0.8836], ["Y", 0.1378, 0.6951, 0.9804], ["Y", 0.4821, 0.5855, 0.5771], ["Y", 0.7764, 0.1396, 0.3425], ["O", 0.1948, 0.8494, 0.44], ["O", 0.4995, 0.5766, 0.2293], ["O", 0.5558, 0.2679, 0.8343], ["Zn", 0.4272, 0.3496, 0.8922], ["O", 0.5628, 0.8619, 0.9749], ["Y", 0.5734, 0.6797, 0.0773], ["Y", 0.8993, 0.2403, 0.0758], ["O", 0.9025, 0.1989, 0.8814], ["O", 0.4581, 0.9835, 0.4635], ["Zn", 0.5839, 0.5464, 0.8207], ["Zn", 0.5011, 0.1388, 0.4023], ["O", 0.4007, 0.8458, 0.2528], ["O", 0.5166, 0.4881, 0.967], ["Zn", 0.1817, 0.9228, 0.801], ["O", 0.738, 0.2439, 0.7074], ["Y", 0.3625, 0.4816, 0.1144], ["Y", 0.2131, 0.0512, 0.0105], ["O", 0.7328, 0.9029, 0.4611], ["O", 0.4029, 0.0775, 0.9979], ["O", 0.8641, 0.0753, 0.175], ["O", 0.6162, 0.0548, 0.2523], ["O", 0.0328, 0.4357, 0.7995], ["Zn", 0.6457, 0.4161, 0.0606], ["O", 0.2677, 0.598, 0.3302], ["Y", 0.5795, 0.8754, 0.3568], ["Zn", 0.759, 0.5747, 0.5714], ["O", 0.0516, 0.9208, 0.9262], ["O", 0.685, 0.6579, 0.9004], ["Zn", 0.6877, 0.8186, 0.8494], ["O", 0.2281, 0.1055, 0.4988], ["O", 0.1725, 0.0338, 0.2053], ["O", 0.3224, 0.8758, 0.7104], ["Zn", 0.3048, 0.8047, 0.1245], ["Y", 0.1537, 0.3488, 0.9267], ["O", 0.6615, 0.7954, 0.2042], ["O", 0.1904, 0.0973, 0.8272], ["Y", 0.1553, 0.2268, 0.253], ["O", 0.2909, 0.3646, 0.7683], ["Y", 0.2445, 0.1887, 0.6752], ["O", 0.7296, 0.5642, 0.1253], ["O", 0.9883, 0.033, 0.4098], ["O", 0.0955, 0.2129, 0.0526], ["O", 0.8745, 0.8289, 0.1198], ["O", 0.532, 0.3518, 0.167], ["Y", 0.1059, 0.6953, 0.3452], ["Y", 0.5296, 0.0711, 0.862], ["Y", 0.9187, 0.3169, 0.7028], ["Y", 0.7192, 0.9555, 0.0884], ["O", 0.5057, 0.7255, 0.461], ["Y", 0.9811, 0.6051, 0.719], ["O", 0.1353, 0.7773, 0.1651], ["Zn", 0.769, 0.1264, 0.5898], ["O", 0.1699, 0.662, 0.7845], ["O", 0.044, 0.6851, 0.5484], ["O", 0.369, 0.6716, 0.0306], ["Zn", 0.0864, 0.4664, 0.1848], ["Y", 0.567, 0.2946, 0.6394], ["O", 0.7498, 0.5526, 0.3992], ["Y", 0.2131, 0.7482, 0.6068], ["O", 0.9904, 0.3257, 0.2253], ["O", 0.628, 0.4898, 0.6638]]}, "structure_after_r2scan": {"lattice_angstrom": [[11.394, -0.517, 0.173], [-0.517, 11.34, 0.174], [0.173, 0.174, 11.431]], "sites_fractional": [["O", 0.675, 0.1342, 0.0027], ["O", 0.4357, 0.6155, 0.7684], ["O", 0.4464, 0.4227, 0.4762], ["Zn", 0.168, 0.03, 0.5125], ["O", 0.0624, 0.3705, 0.4899], ["O", 0.8644, 0.9716, 0.6575], ["Zn", 0.9231, 0.824, 0.9641], ["Zn", 0.8112, 0.5665, 0.9708], ["Y", 0.3031, 0.9621, 0.3003], ["O", 0.1511, 0.487, 0.0359], ["Y", 0.4317, 0.7814, 0.8513], ["O", 0.2798, 0.8436, 0.9482], ["O", 0.0658, 0.1778, 0.6445], ["Zn", 0.7113, 0.8686, 0.627], ["Zn", 0.4017, 0.6654, 0.3277], ["O", 0.5862, 0.903, 0.74], ["Y", 0.5013, 0.1578, 0.1245], ["Zn", 0.0263, 0.2004, 0.4705], ["O", 0.8204, 0.944, 0.9095], ["O", 0.2409, 0.406, 0.2587], ["Y", 0.9853, 0.0449, 0.7935], ["Y", 0.9827, 0.9664, 0.2366], ["Y", 0.963, 0.8629, 0.5355], ["Zn", 0.2488, 0.5212, 0.7586], ["O", 0.9726, 0.5618, 0.2729], ["O", 0.8055, 0.7363, 0.6123], ["Y", 0.8942, 0.4116, 0.3952], ["O", 0.3582, 0.1499, 0.2618], ["O", 0.5807, 0.2402, 0.4476], ["O", 0.8484, 0.2282, 0.4954], ["Y", 0.811, 0.6822, 0.2563], ["O", 0.4462, 0.1291, 0.6834], ["O", 0.2832, 0.5508, 0.5956], ["O", 0.7605, 0.32, 0.2723], ["Zn", 0.4482, 0.9743, 0.614], ["O", 0.9507, 0.6601, 0.9136], ["Y", 0.248, 0.4303, 0.4487], ["O", 0.8798, 0.4801, 0.6081], ["O", 0.7954, 0.3858, 0.9852], ["Y", 0.5884, 0.419, 0.3307], ["O", 0.1086, 0.9401, 0.6539], ["O", 0.2962, 0.287, 0.0388], ["O", 0.9355, 0.8079, 0.3535], ["Zn", 0.7659, 0.2466, 0.8829], ["Y", 0.1363, 0.6726, 0.9796], ["Y", 0.4763, 0.5752, 0.5856], ["Y", 0.7207, 0.1447, 0.3586], ["O", 0.1839, 0.8712, 0.4271], ["O", 0.4852, 0.5627, 0.2355], ["O", 0.5517, 0.2753, 0.8375], ["Zn", 0.4145, 0.3273, 0.9052], ["O", 0.5749, 0.8558, 0.9846], ["Y", 0.5753, 0.6776, 0.084], ["Y", 0.8803, 0.2571, 0.1233], ["O", 0.9347, 0.2265, 0.8502], ["O", 0.4281, 0.9902, 0.4481], ["Zn", 0.5769, 0.5412, 0.8252], ["Zn", 0.4218, 0.17, 0.4239], ["O", 0.4099, 0.8263, 0.2422], ["O", 0.5134, 0.4719, 0.9737], ["Zn", 0.1837, 0.8598, 0.7812], ["O", 0.7193, 0.1918, 0.7194], ["Y", 0.3608, 0.4691, 0.1083], ["Y", 0.2213, 0.0211, 0.9888], ["O", 0.6934, 0.9794, 0.4852], ["O", 0.4144, 0.0689, 0.9782], ["O", 0.8399, 0.08, 0.2087], ["O", 0.5964, 0.0396, 0.2386], ["O", 0.0673, 0.4463, 0.7726], ["Zn", 0.6454, 0.4103, 0.0595], ["O", 0.2458, 0.6213, 0.3871], ["Y", 0.566, 0.8806, 0.3665], ["Zn", 0.755, 0.5769, 0.5699], ["O", 0.0707, 0.9067, 0.905], ["O", 0.6851, 0.6613, 0.8975], ["Zn", 0.6999, 0.8302, 0.8587], ["O", 0.2635, 0.1843, 0.4938], ["O", 0.1672, 0.019, 0.1771], ["O", 0.3408, 0.8579, 0.6963], ["Zn", 0.3243, 0.7851, 0.1071], ["Y", 0.1231, 0.3146, 0.9181], ["O", 0.6609, 0.7917, 0.2261], ["O", 0.1705, 0.1341, 0.8492], ["Y", 0.1845, 0.2245, 0.2009], ["O", 0.2927, 0.3584, 0.7893], ["Y", 0.2619, 0.195, 0.6904], ["O", 0.725, 0.5685, 0.1245], ["O", 0.0271, 0.0459, 0.4116], ["O", 0.0528, 0.1991, 0.0654], ["O", 0.8786, 0.8392, 0.1256], ["O", 0.528, 0.3393, 0.1691], ["Y", 0.095, 0.7041, 0.3344], ["Y", 0.5593, 0.08, 0.8482], ["Y", 0.9521, 0.3204, 0.6725], ["Y", 0.7195, 0.9577, 0.0949], ["O", 0.468, 0.7327, 0.4758], ["Y", 0.9872, 0.6085, 0.7165], ["O", 0.1568, 0.75, 0.1558], ["Zn", 0.7827, 0.0966, 0.5996], ["O", 0.1725, 0.679, 0.7811], ["O", 0.057, 0.6971, 0.5547], ["O", 0.3824, 0.6551, 0.0253], ["Zn", 0.0875, 0.4642, 0.1966], ["Y", 0.5829, 0.2919, 0.6429], ["O", 0.7365, 0.5417, 0.4014], ["Y", 0.2495, 0.7387, 0.565], ["O", 0.0044, 0.3142, 0.2575], ["O", 0.6224, 0.4871, 0.6671]]}, "run_times": ["r²SCAN and HSE06 on the channel's crystal in our DFT code (4 atoms): 11 s on 16 vCPUs (Intel Xeon).", "melt, quench and vibrations of the glass with PET-MAD, 6 runs (108 atoms): 1,004 to 2,085 s each on 4 vCPUs (AMD EPYC, Intel Xeon).", "r²SCAN relaxation of the glass in our DFT code, 6 runs (108 atoms): 96 to 757 s each on 16 vCPUs (AMD EPYC, Intel Xeon).", "levels of the glass in our DFT code, once with HSE06 and twice with dielectric-dependent PBE0, 6 runs (108 atoms): 250 to 491 s each on 16 vCPUs (AMD EPYC, Intel Xeon).", "melt and quench of the insulator on the channel with PET-MAD, 10 runs (292 atoms): 1,093 to 6,778 s each on 16 vCPUs (AMD EPYC, Intel Xeon).", "r²SCAN relaxation of the stack in our DFT code, 10 runs (382 atoms): 289 to 1,125 s each on 16 vCPUs (AMD EPYC, Intel Xeon)."]}